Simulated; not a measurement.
{"formula": "Ag2AuGe", "space_group": "F-43m", "property": "optical response and colour of a metal", "method": {"name": "r²SCAN", "program": "dft", "known_error": "In our tests on 21 metals, its reflectance near 633 nm missed the measured one by 4 percentage points in the median, but by 19 to 28 in copper, TiN and AuAl₂, and in an earlier test by 38 in VN."}, "notes": ["The spectrum is that of independent particles, without local fields or spin–orbit coupling. The free electrons' damping isn't calculated, but taken as 0.1 eV. The transitions between bands are smeared by 0.1 eV, and their lifetimes, which would smooth peaks and dips, are left out.", "A reflectance is a flat surface's at normal incidence, and the colour is that of its mirror reflection in daylight. They and ε are means over polarisations. The film is free-standing and has that mean ε, and the sunlight is AM1.5G. The sphere is far smaller than the wavelength, and a value for a range is a mean over photon energy.", "r²SCAN puts the filled d bands of Ag and Au too high, so any transitions from them begin too low, in a true metal by some tenths of an eV.", "The lowest plasmon is taken as the first energy at which ε₁ rises through zero with an ε₂ under 2, or under 5 if that zero is sharp. The strongest peak of energy loss can lie far higher. Over 8 eV ε₁ often grazes zero, so the plasmon can be many eV wide, and another zero could have counted. Its energy hasn't been tested against measurement."], "values": {"unscreened_plasma_energy_of_free_electrons_eV": 5.71, "lowest_plasmon_eV": 11.76, "interband_onset_eV": null, "reflectance_percent": {"450 nm": 61, "550 nm": 64, "633 nm": 65, "650 nm": 66}, "permittivity_at_633_nm": {"ε1": -8.8, "ε2": 30}, "interband_ε2": {"0.5 eV": 5.8, "0.75 eV": 7.2, "1 eV": 14, "1.25 eV": 43, "1.5 eV": 44, "2 eV": 28, "3 eV": 14, "5 eV": 4.9}, "plasmonic_quality_−ε1/ε2_at_633_nm": 0.3, "colour_CIELAB": {"L*": 84, "a*": 0, "b*": 3, "C*": 3}, "sunlight_absorbed_by_an_opaque_piece_percent": 36, "daylight_through_a_10_nm_film_percent": 17, "absorption_of_a_small_sphere_in_water_um2_per_um3": {"400 to 700 nm": 13, "700 to 1350 nm": 3.3}, "mean_interband_ε2_from_800_to_2500_nm": 24}, "structure": {"cell": {"a": 6.558}, "sites": [["Ag", "4a", 0, 0, 0], ["Ag", "4c", 0.25, 0.25, 0.25], ["Au", "4b", 0.5, 0.5, 0.5], ["Ge", "4d", 0.75, 0.75, 0.75]], "relaxed_in": "r²SCAN", "starting_structure": "a calculated one from the Open Quantum Materials Database"}, "ground_state": {"method": "r²SCAN", "program": "dft", "energy_above_hull_meV_per_atom": 152, "magnetic_order": "none"}, "notes_on_the_results": {"notes": ["The mean ε₁ first rises through zero at 0.88 eV, but with an ε₂ of 14 that is too damped to count as a plasmon. The lowest zero that is sharp, or has little loss, is the plasmon at 11.76 eV.", "Up to 8 eV, the mean ε₂ of the transitions between bands has a local peak of 47 at 1.4 eV. It is already over 1 at 0.3 eV, the lowest energy that is looked at, so no onset is given. A clear window, in which it stays under 1 just above the plasmon, is looked for only where the plasmon lies under 5 eV.", "Between 0.5 and 5 eV, a small sphere of it in water absorbs with its most prominent peak at 4.75 eV, where its cross-section for each volume is 109 μm² per μm³ and ε is −2.9 + 4.6i. The sphere's plasmon needs ε₁ near −3.5 and a small ε₂."]}, "run_times": {"this_property": ["r²SCAN single point with independent-particle optics (4 atoms, 1,024 k-points, 58 bands, k·p interpolation between the k-points): 12 s on 4 vCPUs (AMD EPYC)."]}}